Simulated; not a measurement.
{"formula": "C5H5CuN3O6", "space_group": "C2/c", "property": "magnetic ground state among collinear orders", "method": {"name": "r²SCAN+rVV10", "program": "dft", "known_error": "On insulators without a U in our tests, it told rightly whether a magnet has a net moment or is an antiferromagnet in 124 of 135, missed measured ordered moments by 0.4 μB on average, and gave an order to 9 of 22 that really have none. Its competing phases and elements may have used any of our builds. Put on one zero, their energies agreed within 0.13 meV per atom in nine of ten, but about one magnetic run in fifty ended in another state."}, "notes": ["The moments are spins alone, and a site's is that within a sphere whose radius is about 0.4 of its atom's shortest bond.", "A label such as O3 counts that element's sites, in the structure's order.", "Without a U, the gap in r²SCAN+rVV10 of a compound with moments on an open d shell can be several times too narrow."], "caution": "Some of these results are doubtful; see the notes after them.", "values": {"magnetic_order": "antiferromagnetic", "kind_of_order_is_decided_in_this_method": false, "net_moment_μB_per_formula_unit": 0.0, "site_moments_μB": {"Cu": [0.67, -0.67], "O3": [0.07, -0.07], "O4": [0.06, -0.06], "N2": [0.05, -0.05], "N3": [0.05, -0.05]}, "list_of_orders": [{"order": "the ground state's order (spins opposed in none of the Cu–Cu pairs at 5.76 Å, all at 6.30 Å and none at 6.53 Å)", "energy_meV_per_magnetic_atom": -0.8}, {"order": "spins opposed in all of the Cu–Cu pairs at 5.76 Å, all at 6.30 Å and none at 6.53 Å", "energy_meV_per_magnetic_atom": -0.8}, {"order": "spins opposed in none of the Cu–Cu pairs at 5.76 Å, none at 6.30 Å and all at 6.53 Å", "energy_meV_per_magnetic_atom": -0.8}, {"order": "spins opposed in all of the Cu–Cu pairs at 5.76 Å, none at 6.30 Å and all at 6.53 Å", "energy_meV_per_magnetic_atom": -0.8}, {"order": "parallel spins", "energy_meV_per_magnetic_atom": 0}]}, "structure": {"cell": {"a": 20.309, "b": 6.21, "c": 13.231, "beta": 100.37}, "sites": [["Cu", "8f", 0.1367, 0.0649, 0.1525], ["C", "8f", 0.1062, 0.1977, 0.933], ["C", "8f", 0.1074, 0.1623, 0.8298], ["C", "8f", 0.1513, 0.138, 0.4713], ["C", "8f", 0.1517, 0.1756, 0.3683], ["C", "8f", 0.1794, 0.291, 0.5559], ["O", "8f", 0.0068, 0.1129, 0.1262], ["O", "8f", 0.013, 0.4559, 0.3649], ["O", "8f", 0.0892, 0.3427, 0.15], ["O", "8f", 0.1746, 0.2255, 0.6462], ["O", "8f", 0.2058, 0.4605, 0.5353], ["O", "8f", 0.2355, 0.2137, 0.1734], ["N", "8f", 0.0253, 0.3027, 0.1367], ["N", "8f", 0.1288, 0.0482, 0.0022], ["N", "8f", 0.1307, 0.0231, 0.2988], ["H", "8f", 0.0876, 0.3463, 0.9595], ["H", "8f", 0.0901, 0.2833, 0.772], ["H", "8f", 0.1703, 0.3257, 0.3424], ["H", "8f", 0.231, 0.3468, 0.1326], ["H", "8f", 0.2346, 0.2607, 0.7614]], "relaxed_in": "r²SCAN+rVV10", "starting_structure": "a measured one from the Crystallography Open Database"}, "ground_state": {"method": "r²SCAN+rVV10", "program": "dft", "energy_above_hull_meV_per_atom": 372}, "notes_on_the_results": {"notes": ["By their coarse meshes of k-points, the list's energies can be several meV off.", "The lowest orders that were compared lie within 1 meV per magnetic atom of each other, so in this method the crystal would order only below about 10 K, if at all, unless other pairs of spins couple more strongly.", "Its volume ends 6% smaller than in the measured structure from which it began. The calculation leaves out thermal and zero-point expansion.", "The magnetic order is undecided, since the lowest states are too close to rank with confidence. One of them has a net moment of 0.5 μB per formula unit, and the values are for another. Spins are parallel out to 6.21 Å, and opposed in all of the Cu–Cu pairs at 6.30 Å and in none at 6.53 Å. The spins form alternating (111) layers, 2.0 to 3.3 Å apart.", "This is the lowest state found from 12 collinear starts. The list's distances and energies, per Cu, are from rougher runs with fewer k-points, on the structure relaxed from parallel spins. With the full k-points, and relaxed only where that promised a gain, this state lies 0.8 meV per Cu below parallel spins. Relaxing this order promised next to no gain, so its structure is the one to which the parallel start relaxed. The list leaves out further states, from −0.8 up."]}}